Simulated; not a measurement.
{"formula": "V4CSe5", "space_group": "C2/m", "property": "magnetic ground state among collinear orders", "method": {"name": "r²SCAN", "program": "dft", "known_error": "On metals of V to Ni other than oxides and halides in our tests, it told rightly whether a magnet has a net moment or is an antiferromagnet in 82 of 96, made strong magnets' net moments 14% too large on average, and gave moments to 13 of 22 that have no magnetic order. Its competing phases and elements may have used any of our builds. Put on one zero, their energies agreed within 0.13 meV per atom in nine of ten, but about one magnetic run in fifty ended in another state."}, "notes": ["The moments are spins alone, and a site's is that within a sphere whose radius is about 0.4 of its atom's shortest bond.", "A label such as V1 counts that element's sites, in the structure's order.", "Plain r²SCAN's moments in the antiferromagnetic metals that we tested were about right where the measured ones are large, but 1 to 2 μB too high where those are about 2 μB or less. Plain r²SCAN also gives moments, small or large, to many metals that have no magnetic order.", "Without a U, r²SCAN can turn an insulating sulfide or selenide with moments into a metal, as r²SCAN did GaV₄S₈ in our tests, though most such metals had no gap in HSE06 either."], "caution": "Some of these results are doubtful; see the notes after them.", "values": {"magnetic_order": "antiferromagnetic", "kind_of_order_is_decided_in_this_method": true, "net_moment_μB_per_formula_unit": 0.0, "site_moments_μB": {"V1": [0.06, -0.06], "V2": [1.31, -1.31], "Se3": [0.05, -0.05]}, "list_of_orders": [{"order": "the ground state's order (spins opposed in all of the V2–V2 pairs at 2.85 Å, none at 3.33 Å, all at 4.08 Å and all at 5.26 Å)", "energy_meV_per_magnetic_atom": -110}, {"order": "spins opposed in all of the V2–V2 pairs at 2.85 Å, all at 3.33 Å, none at 4.08 Å and all at 5.26 Å (0.9 μB on only half of the V)", "energy_meV_per_magnetic_atom": -13.0}, {"order": "spins opposed in none of the V2–V2 pairs at 2.85 Å, all of the V1–V2 pairs at 2.92 Å, none of the V2–V2 pairs at 3.33 Å, all at 4.08 Å, none of the V1–V1 pairs at 4.61 Å and all of the V2–V2 pairs at 5.26 Å", "energy_meV_per_magnetic_atom": -7.7}, {"order": "parallel spins on V2 with V1 opposed", "energy_meV_per_magnetic_atom": 0}]}, "structure": {"cell": {"a": 15.929, "b": 3.331, "c": 6.926, "beta": 102.7}, "sites": [["V", "4i", 0.124, 0, 0.0642], ["V", "4i", 0.4994, 0, 0.2055], ["C", "2a", 0, 0, 0], ["Se", "2c", 0, 0, 0.5], ["Se", "4i", 0.3384, 0, 0.1625], ["Se", "4i", 0.3422, 0, 0.6725]], "relaxed_in": "r²SCAN", "starting_structure": "a calculated one from the Alexandria database"}, "ground_state": {"method": "r²SCAN", "program": "dft", "energy_above_hull_meV_per_atom": 181}, "notes_on_the_results": {"notes": ["By their coarse meshes of k-points, the list's energies can be several meV off.", "Spins are opposed in all of the V2–V2 pairs at 2.85 Å and in none at 3.33 Å. The spins form alternating (001) layers, 2.8 to 4.0 Å apart. The pairs that Se bridges at over 140° are V–Se–V at 5.26 Å (180°), all opposed.", "This is the lowest state found from 18 collinear starts. The list's distances and energies, per magnetic atom, are from rougher runs with fewer k-points, on one structure close to the final one. With the two compared states relaxed and with the full k-points, this state lies 75 meV per magnetic atom below the state without moments. The list leaves out further states, from −6.9 up. The atoms that count as magnetic here are half of the V."]}}